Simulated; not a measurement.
{"material": "amorphous SiO₂/largely crystalline HfO₂ with an oxide layer of 75% Pa and 25% In", "family": "dipole layers between amorphous silica and largely crystalline hafnia", "design": {"dopant": "In", "codopant": "Pa", "share": 75}, "added_cations_1e14_per_cm2": {"In": 1.81, "Pa": 5.44}, "method": "Learned potentials made this structure. NEP89 quenched the two films, and PET-MAD relaxed them, and then, with every mass set to 25 u, melted the middle of the stack at 5000 K, held it at 3200 K for 4.5 ps, cooled it to 1400 K in 9 ps and then to 100 K, and relaxed it. r²SCAN at 500 eV (PAW, Γ point, dipole correction) then relaxed it for up to 12 steps, towards 0.12 eV/Å. Atoms tagged 0 stayed where the potentials put them, and those tagged 2 moved as one body. The undoped stacks' and crystalline oxides' values were calculated beforehand in the DFT code, with the same PAW files. A threshold shift is the vacuum step of a blank, which is the same stack with a layer of HfO₂, less this stack's.", "check_against_measurements": "This method missed its check: for six elements, differences between mean shifts were 0.32 V off, where 0.25 was allowed and predicting no change gives 0.44. That supports a large change's direction, and not its size. The other quantities are unchecked. No measured shift was compared for In. No measured shift was compared for Pa.", "limits": "There is no silicon channel, gate metal or fixed charge, and the layer was put at the interface by hand. The potentials have no explicit long-range electrostatics. PET-MAD's energies favour large dipoles more than r²SCAN's do, so it probably exaggerates differences between layers. The slab's free faces can set its gap. The melt's height is fixed by an assumed volume for each oxide, which the added thickness mostly repeats.", "note": "This is one small glass. Its step scatters from glass to glass by 0.6 to 1.2 V, depending on the layer, so only the mean of many is a prediction. A state's shares are as the DFT code divides it among the atoms, and another division would give other shares.", "zero_of_the_shifts": "The blank only adds HfO₂ to HfO₂, which should shift nothing, yet its vacuum step lies 0.26 ± 0.05 V from that of the stack with no layer, for an unknown cause. So the zero of these shifts is unsure by about that much, and those from the blank were mostly more negative than the measured ones. This layer's mean shift is negative from the blank and positive from the stack with no layer, so the calculation doesn't show which way it moves a threshold.", "threshold_shift_of_all_cells_V": {"mean": -0.176, "standard_error": 0.06, "cells": 127, "mean_from_the_stack_with_no_layer": 0.085}, "r2SCAN": {"vacuum_step_hafnia_less_silica_eV": -1.047, "slab_gap_eV": 2.542, "highest_filled_state_shares": {"O": 0.95, "Si": 0.0, "Hf": 0.04, "Pa": 0.0, "In": 0.0}, "lowest_empty_state_shares": {"O": 0.08, "Si": 0.0, "Hf": 0.0, "Pa": 0.91, "In": 0.0}, "threshold_shift_V": -0.575, "largest_force_left_eV_per_angstrom": 0.102, "dopants": {"In": {"effective_coordination_number": 4.43, "oxygen_bond_angstrom": 2.085, "share_of_its_oxygens_on_Si": 0.12, "share_of_its_oxygens_on_Hf": 0.75}, "Pa": {"effective_coordination_number": 5.34, "oxygen_bond_angstrom": 2.174, "share_of_its_oxygens_on_Si": 0.24, "share_of_its_oxygens_on_Hf": 0.71}}, "Si_O_Si_bridges": 42, "oxygens_on_one_Si": 12, "O_O_bonds": 0}, "structure_from_the_learned_potentials": {"cell_angstrom": [10.5, 10.5, 29.0], "elements": "O Si O Si O O O Si Si Si Si O O O O O O O Si O O O O O O O O Si Si O O O Si Si Si Si O O O O O Si O Si Si O O Si O O O Si Si Si O O Si O O O O O O O O O O Si Si O O Si O O O O Hf O Hf O Hf O O O O O O O Hf O O O O Hf O Hf Hf Hf Hf Hf O O O O O O O O Hf Hf O O O O O O O O Hf Hf O O Hf O Hf O O Hf O Hf O Hf O O Hf O Hf O Hf Hf O Hf O O Pa Pa O O Pa Pa O O O O O O O O O O O O O Pa O In O Pa O In", "tags": "11100011011101111000110011011101001011001111000111100000000100000100000112211211111112122112122122112222121111211122211212222222211211212212112211111111111111111111111111", "positions_angstrom": [[8.239, 4.496, 11.601], [2.413, 1.767, 12.044], [7.358, 2.651, 9.772], [8.991, 2.382, 6.106], [5.299, 9.043, 7.005], [9.316, 6.219, 5.02], [3.427, 1.282, 13.242], [9.88, 1.041, 12.641], [4.609, 7.704, 7.588], [1.92, 4.505, 11.201], [3.64, 5.801, 13.212], [1.711, 9.63, 9.703], [9.418, 9.768, 7.368], [9.792, 10.072, 11.855], [6.909, 5.611, 9.333], [2.551, 5.88, 11.88], [4.319, 5.162, 9.351], [3.86, 3.095, 7.894], [1.38, 1.75, 6.465], [6.755, 5.609, 5.013], [2.64, 3.367, 12.079], [4.899, 7.623, 9.164], [10.026, 8.776, 5.019], [5.055, 3.831, 5.754], [6.468, 2.484, 12.113], [8.611, 0.457, 9.662], [8.08, 2.36, 7.46], [5.479, 6.215, 9.82], [9.586, 5.284, 11.155], [9.932, 6.761, 11.715], [10.437, 7.407, 7.218], [9.02, 2.066, 11.794], [5.292, 5.45, 5.686], [2.692, 6.386, 6.037], [2.433, 0.458, 9.158], [8.342, 5.941, 8.646], [5.627, 6.562, 11.363], [9.57, 5.425, 9.53], [0.071, 2.704, 6.378], [8.96, 0.892, 5.402], [2.006, 4.309, 9.598], [3.56, 10.138, 13.565], [0.356, 4.377, 11.577], [8.698, 9.666, 10.627], [9.948, 10.167, 5.87], [8.339, 5.241, 7.205], [8.464, 3.611, 5.187], [7.668, 1.432, 8.748], [7.434, 8.999, 11.301], [4.901, 9.778, 12.784], [2.736, 5.352, 14.533], [4.161, 2.634, 6.371], [5.199, 0.071, 7.52], [8.218, 5.172, 5.586], [0.951, 0.298, 5.867], [2.693, 2.35, 5.7], [10.4, 7.28, 5.587], [2.547, 5.174, 7.13], [3.906, 0.121, 8.499], [9.831, 8.718, 9.818], [8.208, 7.57, 8.487], [5.4, 6.366, 7.053], [3.919, 6.022, 5.003], [6.625, 0.3, 8.228], [1.715, 1.569, 8.028], [2.682, 1.356, 10.524], [4.995, 1.237, 6.394], [9.597, 8.398, 8.218], [3.162, 4.442, 8.458], [3.12, 7.67, 6.931], [1.366, 6.71, 5.185], [7.761, 2.954, 11.31], [10.434, 9.825, 20.372], [1.735, 9.806, 23.993], [1.736, 6.308, 23.997], [4.784, 4.655, 13.217], [9.416, 4.565, 19.751], [1.734, 2.806, 23.993], [10.43, 7.607, 15.788], [5.391, 4.463, 18.296], [9.372, 0.996, 19.954], [5.072, 9.756, 20.205], [7.625, 1.768, 17.16], [0.285, 6.278, 20.356], [7.761, 9.713, 16.443], [4.14, 4.558, 21.984], [2.449, 3.822, 16.904], [9.39, 4.564, 21.982], [2.886, 8.057, 23.569], [10.243, 1.283, 18.173], [6.701, 7.994, 18.424], [9.394, 8.056, 21.984], [8.155, 2.789, 20.026], [2.883, 1.056, 23.566], [6.661, 1.059, 22.18], [6.667, 7.637, 16.281], [0.3, 9.806, 22.464], [5.551, 6.308, 22.468], [2.545, 9.396, 16.95], [6.122, 0.361, 16.74], [9.387, 1.063, 21.981], [1.415, 4.558, 22.179], [9.427, 9.81, 23.932], [9.425, 2.81, 23.933], [5.171, 6.358, 20.325], [9.428, 6.308, 23.939], [5.386, 2.829, 20.34], [2.679, 8.383, 18.848], [5.935, 8.141, 12.591], [4.2, 4.567, 19.916], [6.665, 4.559, 22.178], [6.664, 8.104, 14.384], [0.21, 2.814, 20.224], [0.475, 9.672, 16.246], [4.137, 1.058, 21.983], [6.988, 6.308, 23.996], [4.178, 9.809, 23.941], [7.966, 10.178, 19.482], [1.239, 2.79, 18.235], [8.132, 1.058, 23.565], [2.372, 0.72, 18.033], [4.178, 6.305, 23.937], [8.137, 8.057, 23.567], [1.42, 8.057, 22.177], [2.883, 4.556, 23.567], [6.984, 2.81, 23.994], [6.668, 8.056, 22.179], [5.547, 2.809, 22.467], [6.986, 9.806, 23.994], [6.806, 3.016, 18.606], [6.265, 5.662, 15.897], [5.548, 9.807, 22.468], [8.246, 4.346, 17.99], [3.061, 5.701, 18.75], [0.298, 2.808, 22.464], [4.173, 7.275, 13.447], [8.135, 4.558, 23.567], [1.412, 1.057, 22.177], [4.759, 7.964, 19.106], [0.3, 6.309, 22.468], [2.882, 2.892, 19.511], [1.321, 6.75, 18.697], [4.142, 8.063, 21.986], [4.174, 2.807, 23.936], [5.696, 2.841, 14.023], [0.912, 8.316, 11.853], [9.314, 0.792, 14.112], [0.388, 8.063, 13.826], [9.442, 0.766, 16.221], [4.212, 5.185, 16.511], [5.802, 0.89, 14.941], [0.268, 2.504, 16.064], [8.206, 6.218, 20.019], [1.738, 7.341, 16.642], [8.528, 7.014, 16.219], [10.113, 7.756, 18.11], [4.58, 9.722, 17.542], [3.248, 9.79, 15.106], [7.591, 3.404, 14.722], [4.641, 7.218, 17.099], [2.339, 9.538, 12.606], [5.303, 1.632, 18.131], [0.426, 4.693, 18.343], [3.92, 0.947, 19.568], [4.78, 3.31, 15.858], [1.21, 4.153, 15.252], [0.92, 1.48, 12.614], [8.618, 8.164, 19.691], [10.25, 5.521, 15.305], [8.323, 4.864, 15.96]]}, "structure_after_r2SCAN": {"cell_angstrom": [10.5, 10.5, 29.0], "elements": "O Si O Si O O O Si Si Si Si O O O O O O O Si O O O O O O O O Si Si O O O Si Si Si Si O O O O O Si O Si Si O O Si O O O Si Si Si O O Si O O O O O O O O O O Si Si O O Si O O O O Hf O Hf O Hf O O O O O O O Hf O O O O Hf O Hf Hf Hf Hf Hf O O O O O O O O Hf Hf O O O O O O O O Hf Hf O O Hf O Hf O O Hf O Hf O Hf O O Hf O Hf O Hf Hf O Hf O O Pa Pa O O Pa Pa O O O O O O O O O O O O O Pa O In O Pa O In", "tags": "11100011011101111000110011011101001011001111000111100000000100000100000112211211111112122112122122112222121111211122211212222222211211212212112211111111111111111111111111", "positions_angstrom": [[8.324, 4.673, 11.535], [2.519, 2.0, 11.978], [7.342, 2.714, 9.738], [8.991, 2.382, 6.106], [5.299, 9.043, 7.005], [9.316, 6.219, 5.02], [3.545, 1.59, 13.182], [9.994, 1.248, 12.496], [4.609, 7.704, 7.588], [1.957, 4.677, 11.128], [3.639, 6.165, 13.032], [1.795, 9.738, 9.821], [9.418, 9.768, 7.368], [9.956, 10.265, 11.738], [6.901, 5.592, 9.306], [2.58, 6.106, 11.676], [4.317, 5.159, 9.383], [3.86, 3.095, 7.894], [1.38, 1.75, 6.465], [6.755, 5.609, 5.013], [2.777, 3.601, 11.988], [4.862, 7.622, 9.165], [10.026, 8.776, 5.019], [5.055, 3.831, 5.754], [6.525, 2.757, 12.073], [8.691, 0.556, 9.586], [8.08, 2.36, 7.46], [5.494, 6.226, 9.818], [9.685, 5.472, 11.132], [10.102, 6.946, 11.634], [10.437, 7.407, 7.218], [9.088, 2.232, 11.645], [5.292, 5.45, 5.686], [2.692, 6.386, 6.037], [2.487, 0.566, 9.174], [8.342, 5.941, 8.646], [5.743, 6.68, 11.322], [9.627, 5.51, 9.497], [0.071, 2.704, 6.378], [8.96, 0.892, 5.402], [1.958, 4.37, 9.543], [3.698, 10.44, 13.439], [0.426, 4.537, 11.606], [8.836, 9.799, 10.574], [9.948, 10.167, 5.87], [8.339, 5.241, 7.205], [8.464, 3.611, 5.187], [7.65, 1.469, 8.742], [7.554, 9.164, 11.24], [5.011, 10.106, 12.594], [2.724, 5.826, 14.36], [4.161, 2.634, 6.371], [5.199, 0.071, 7.52], [8.218, 5.172, 5.586], [0.951, 0.298, 5.867], [2.693, 2.35, 5.7], [10.4, 7.28, 5.587], [2.547, 5.174, 7.13], [3.906, 0.121, 8.499], [9.912, 8.802, 9.764], [8.208, 7.57, 8.487], [5.4, 6.366, 7.053], [3.919, 6.022, 5.003], [6.625, 0.3, 8.228], [1.715, 1.569, 8.028], [2.78, 1.535, 10.466], [4.995, 1.237, 6.394], [9.597, 8.398, 8.218], [3.162, 4.442, 8.458], [3.12, 7.67, 6.931], [1.366, 6.71, 5.185], [7.822, 3.139, 11.228], [10.49, 10.253, 20.137], [1.836, 10.262, 23.772], [1.837, 6.764, 23.776], [4.809, 5.063, 13.226], [9.53, 5.019, 19.528], [1.834, 3.262, 23.773], [10.587, 7.957, 15.607], [5.515, 4.919, 18.086], [9.453, 1.47, 19.738], [5.215, 10.234, 20.031], [7.778, 2.134, 16.995], [0.413, 6.734, 20.139], [7.859, 10.099, 16.227], [4.241, 5.015, 21.763], [2.55, 4.178, 16.631], [9.491, 5.02, 21.762], [2.987, 8.513, 23.348], [10.391, 1.698, 17.974], [6.854, 8.449, 18.268], [9.494, 8.512, 21.763], [8.251, 3.252, 19.801], [2.983, 1.513, 23.345], [6.762, 1.515, 21.959], [6.803, 8.065, 16.129], [0.401, 10.262, 22.243], [5.652, 6.764, 22.247], [2.666, 9.775, 16.814], [6.244, 0.75, 16.628], [9.488, 1.519, 21.76], [1.516, 5.015, 21.958], [9.527, 10.266, 23.711], [9.525, 3.267, 23.712], [5.247, 6.795, 20.104], [9.529, 6.764, 23.718], [5.488, 3.267, 20.115], [2.817, 8.745, 18.679], [5.97, 8.411, 12.402], [4.331, 5.0, 19.697], [6.766, 5.016, 21.957], [6.613, 8.411, 14.205], [0.308, 3.257, 20.012], [0.609, 10.044, 16.083], [4.237, 1.514, 21.762], [7.088, 6.764, 23.776], [4.278, 10.265, 23.72], [8.091, 10.634, 19.224], [1.383, 3.199, 18.006], [8.233, 1.515, 23.344], [2.498, 1.133, 17.881], [4.278, 6.762, 23.716], [8.237, 8.513, 23.347], [1.521, 8.514, 21.957], [2.984, 5.012, 23.347], [7.085, 3.266, 23.774], [6.768, 8.513, 21.958], [5.648, 3.265, 22.246], [7.087, 10.263, 23.773], [6.934, 3.476, 18.355], [6.364, 6.094, 15.766], [5.649, 10.263, 22.248], [8.369, 4.786, 17.756], [3.186, 6.025, 18.438], [0.398, 3.265, 22.244], [4.049, 7.703, 13.063], [8.235, 5.015, 23.346], [1.512, 1.514, 21.956], [4.926, 8.448, 18.944], [0.4, 6.765, 22.247], [2.998, 3.322, 19.299], [1.468, 7.117, 18.48], [4.243, 8.52, 21.766], [4.275, 3.264, 23.715], [5.76, 3.22, 13.931], [1.163, 8.529, 11.733], [9.431, 1.03, 13.972], [0.567, 8.386, 13.655], [9.577, 1.126, 16.067], [4.306, 5.659, 16.341], [5.823, 1.279, 14.862], [0.364, 2.849, 15.828], [8.355, 6.69, 19.783], [1.895, 7.707, 16.456], [8.651, 7.447, 15.967], [10.264, 8.125, 17.889], [4.684, 10.18, 17.461], [3.425, 10.079, 14.983], [7.664, 3.803, 14.543], [4.768, 7.689, 16.925], [2.417, 9.929, 12.515], [5.432, 2.09, 17.932], [0.559, 5.105, 18.141], [4.072, 1.428, 19.38], [4.96, 3.784, 15.749], [1.29, 4.493, 15.005], [1.007, 1.774, 12.504], [8.836, 8.622, 19.479], [10.366, 5.902, 15.118], [8.416, 5.299, 15.717]]}, "run_times": ["melt and quench of 2 cells with the learned potential PET-MAD, 64 runs (170 atoms): 4,447 to 6,312 s each on 4 vCPUs (AMD EPYC).", "r²SCAN relaxation, 128 runs (170 atoms): 335 to 3,341 s each on 16 vCPUs (AMD EPYC, Intel Xeon).", "HSE06 single point, 4 runs (170 atoms): 583 to 734 s each on 16 vCPUs (AMD EPYC)."]}